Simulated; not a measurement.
{"formula": "Ca8Rh2Pd", "space_group": "Cm", "property": "Bader charges", "method": {"name": "r²SCAN, with Bader's analysis of the density", "program": "our DFT code", "known_error": "In our tests on over 100 crystals, our DFT code's and VASP's mean charges of an element differed by 0.01 e in the median, and by about 0.3 e at most, in perchlorates, where our DFT code's match a calculation with all the electrons."}, "notes": ["Sites are numbered by element in the order of the structure's list, and are given only where an element's atoms differ by 0.05 e or more.", "A Bader charge is not an oxidation state: in a salt it's usually smaller, and in an alloy it also counts how the atoms share the space.", "Our own script averages the atoms' charges, and gives any maximum of the density on a bond between two like atoms of a non-metal or metalloid to those atoms.", "Electrons between the atoms, as in an electride, count as an atom's unless the density has a maximum there."], "structure": {"cell": {"a": 8.685, "b": 12.851, "c": 6.15, "beta": 108.04}, "sites": [["Ca", "2a", 0, 0, 0], ["Ca", "2a", 0.2708, 0, 0.5982], ["Ca", "4b", 0.128, 0.2833, 0.7887], ["Ca", "4b", 0.339, 0.3654, 0.3784], ["Ca", "4b", 0.4281, 0.1359, 0.1856], ["Rh", "4b", 0.1396, 0.1858, 0.3032], ["Pd", "2a", 0.6285, 0, 0.977]], "relaxed_in": "r²SCAN", "starting_structure": "a calculated one from the Alexandria database"}, "values": {"mean_charges_e": {"Ca": 1.12, "Rh": -3.24, "Pd": -2.5}, "charges_of_unlike_sites_e": {"Ca1": 1.16, "Ca2": 1.18, "Ca3": 1.2, "Ca4": 1.03, "Ca5": 1.09}, "mean_basin_volumes_Å3": {"Ca": 19.6, "Rh": 58.7, "Pd": 52.5}}, "ground_state": {"method": "r²SCAN", "program": "our DFT code", "energy_above_hull_meV_per_atom": 71, "magnetic_order": "none"}, "run_times": {"this_property": ["Our DFT code, r²SCAN single point with Bader charges (11 atoms, 288 k-points): 25 s on 16 vCPUs (AMD EPYC)."]}}